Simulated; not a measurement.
{"formula": "LiGaO2", "space_group": "Pna2_1", "property": "the electronic and static permittivities, Born charges and optical vibrations at Γ", "method": {"name": "the dielectric response, starting from the crystal as relaxed in HSE06+D3", "program": "our DFT code", "run_in": "HSE06+D3", "by_quantity": ["birefringence: HSE06+D3, of the electrons alone, at long wavelengths; in size", "refractive index: HSE06+D3, of the electrons alone, at long wavelengths"], "in_general": "Perturbation theory gives the electronic permittivity and, except in most magnets, the Born charges. Where it can't take the ground state's functional, another stands in. Harmonic vibrations give the ions' part. Against measurements, r²SCAN's electronic permittivity was typically 5% off (HSE06's 2%), at worst 31% high or 66% low, and the top frequency 3%. Across 120 crystals, r²SCAN's static permittivity was typically 4% off below 20, and 21% above. Our DFT code gives the electrons' response and force constants. A repeat uses VASP. Our own scripts take slopes where runs give only forces or Berry phases, impose symmetry and sum rules, find the modes, and apply Gonze and Lee's formulas.", "caveats": ["Our DFT code calculated the response to a field and the vibrations at Γ by perturbation theory in HSE06+D3, for the relaxed crystal. The force constants come from a coarser k-mesh than usual, and are corrected by the change that r²SCAN shows between the two. The field's k-mesh was a little too coarse. So the response is corrected by two thirds of the change that r²SCAN shows from that mesh to a converged one, since HSE06's electronic permittivity changed by about that share in our tests."]}, "structure": {"cell": {"a": 5.355, "b": 6.279, "c": 4.951}, "sites": [["Li", "4a", 0.0819, 0.1243, 0], ["Ga", "4a", 0.0845, 0.6261, -0.0039], ["O", "4a", 0.0715, 0.6146, 0.6237], ["O", "4a", 0.089, 0.1359, 0.6067]], "relaxed_in": "HSE06+D3", "starting_structure": "a measured one from the Crystallography Open Database"}, "values": {"electronic_permittivity": 2.99, "static_permittivity": 6.4, "refractive_index": 1.73, "birefringence": 0.028, "lowest_optical_vibration_at_Γ_in_cm⁻¹": 128, "highest_vibration_at_Γ_without_the_longitudinal_shift_in_cm⁻¹": 737, "highest_vibration_at_Γ_with_the_longitudinal_shift_in_cm⁻¹": 802}, "notes_on_the_results": {"notes": ["Our DFT code calculated the response to a field and the vibrations at Γ by perturbation theory in HSE06+D3, for the relaxed crystal. The force constants come from a coarser k-mesh than usual, and are corrected by the change that r²SCAN shows between the two. The field's k-mesh was a little too coarse. So the response is corrected by two thirds of the change that r²SCAN shows from that mesh to a converged one, since HSE06's electronic permittivity changed by about that share in our tests. Uncorrected, its mean is 2.99.", "Electronic permittivity ε∞, with the ions held: 3.03 along a, 2.93 along b and 3.02 along c, with a mean of 2.99. Well below the gap and above the vibrations, the mean gives a refractive index of 1.730, and the birefringence is 0.028.", "Born charges in e, as means over directions: Li +1.02, Ga +2.68, O1 −1.85 (principal values −2.40, −1.69 and −1.46), O2 −1.85 (principal values −2.38, −1.70 and −1.48). For a shift and a field along c they are +1.03, +2.75, −2.22 and −1.56.", "Static permittivity, with the ions free and the cell held: 6.37 along a, 5.87 along b and 6.85 along c, with a mean of 6.36. Of the 3.37 that the ions add to the mean, 0.57 comes from the vibration at 542 cm⁻¹ (kinetic energy 75% O and 17% Ga), 0.39 from that at 448 cm⁻¹ (69% Li and 29% O) and 0.38 from that at 519 cm⁻¹ (74% O and 16% Ga). The lowest vibration that adds 0.1 or more is at 311 cm⁻¹ (67% O, 23% Ga and 10% Li), and adds 0.18. The polar vibrations' mean frequency, weighted by what each adds and taken over inverse squares, is 450 cm⁻¹. That leaves out those under 311 cm⁻¹, which together add only 0.07.", "Optical vibrations at Γ, without the longitudinal shift, run from 128 to 737 cm⁻¹, and number 45. The lowest one's kinetic energy is 81% Ga and 18% O, and the highest one's 99% O. With the field that a long polar wave brings, the highest frequency in any direction is 802 cm⁻¹, and that vibration's kinetic energy is 77% O and 15% Ga."]}, "run_times": {"this_calculation": ["Our DFT code, HSE06+D3 DFPT Γ-point phonons with their ground state (16 atoms, 36 k-points): 9.9 min on 16 vCPUs (AMD EPYC).", "Our DFT code, r²SCAN DFPT Γ-point phonons with their ground state, 2 runs (16 atoms): 1.9 min (36 k-points) and 2.0 min (72 k-points) on 16 vCPUs.", "Our DFT code, HSE06 single point (16 atoms, 3×3×3 k-mesh): 42 s on 16 vCPUs (AMD EPYC).", "Our DFT code, HSE06 DFPT permittivity and Born charges with their ground state (16 atoms, 3×3×3 k-mesh): 3.0 min on 16 vCPUs (AMD EPYC).", "Our DFT code, r²SCAN DFPT permittivity and Born charges with their ground state (16 atoms, 3×3×3 k-mesh): 1.8 min on 4 vCPUs (AMD EPYC).", "Our DFT code, r²SCAN DFPT permittivity and Born charges with their ground state (16 atoms, 72 k-points, 288-point k-mesh for the field's response in a reduced basis): 64 s on 16 vCPUs (AMD EPYC).", "Together these used 5.1 vCPU-hours."]}}